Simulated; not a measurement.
{"formula": "W2Mn3Fe", "space_group": "P6_3/mmc", "property": "Bader charges", "method": {"name": "r²SCAN, with Bader's analysis of the density", "program": "our DFT code", "known_error": "In our tests on over 100 crystals, our DFT code's and VASP's mean charges of an element differed by 0.01 e in the median, and by about 0.3 e at most, in perchlorates, where our DFT code's match a calculation with all the electrons."}, "notes": ["Sites are numbered by element in the order of the structure's list, and are given only where an element's atoms differ by 0.05 e or more.", "A range is over the atoms of one site, which the magnetic order or its distortion makes unlike.", "A Bader charge is not an oxidation state: in a salt it's usually smaller, and in an alloy it also counts how the atoms share the space.", "Our own script averages the atoms' charges, and gives any maximum of the density on a bond between two like atoms of a non-metal or metalloid to those atoms.", "Electrons between the atoms, as in an electride, count as an atom's unless the density has a maximum there.", "The values leave out spin–orbit coupling.", "The remaining notes are on the crystal's structure and ground state.", "r²SCAN puts the magnetic metals Cr, Fe and Co too low in energy beside many of their compounds, so one that has been made can seem unstable, most of all where that element is among its competing phases.", "A non-collinear magnetic order, of which none was calculated, may be lower.", "r²SCAN can give a metal moments that are too large, or that the real one lacks, and can choose the wrong order."], "caution": "The crystal's structure or ground state is in some doubt; see the notes after the results.", "structure": {"cell": {"a": 4.795, "c": 7.83}, "sites": [["W", "4f", "1/3", "2/3", 0.0647], ["Mn", "6h", 0.8301, 0.6602, 0.25], ["Fe", "2a", 0, 0, 0]], "relaxed_in": "r²SCAN", "starting_structure": "a calculated one from the Open Quantum Materials Database"}, "values": {"mean_charges_e": {"W": 0.11, "Mn": 0.06, "Fe": -0.39}, "charges_of_unlike_sites_e": {"Mn": {"from": 0.03, "to": 0.09}}, "mean_basin_volumes_Å3": {"W": 16.6, "Mn": 11.0, "Fe": 11.9}}, "ground_state": {"method": "r²SCAN", "program": "our DFT code", "energy_above_hull_meV_per_atom": 118, "magnetic_order": "antiferromagnetic", "kind_of_order_is_decided_in_this_method": false}, "notes_on_the_results": {"notes": ["The remaining notes are on the crystal's structure and ground state.", "The magnetic order is undecided, since the lowest states are too close to rank with confidence.", "In its magnetic order, a distortion strains the crystal by up to 0.9% and shifts atoms by up to 0.09 Å, which is averaged out in the structure that is given."]}, "run_times": {"this_property": ["Our DFT code, r²SCAN single point with Bader charges (24 atoms, 300 k-points, spin-polarised): 2.8 min on 16 vCPUs (AMD EPYC)."]}}